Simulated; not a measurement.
{"formula": "C15H14O2S", "space_group": "P-1", "property": "relaxed structure and formation energy", "method": {"name": "r²SCAN+rVV10", "program": "dft", "known_error": "On molecular and organic crystals with hydrogen in our tests, none with a Hubbard U, it put 14 formation energies 0.1 eV per atom below their measured enthalpies, and made volumes 5% too small, on average. Its competing phases and elements may have used any of our builds. Put on one zero, their energies agreed within 0.13 meV per atom in nine of ten, but about one magnetic run in fifty ended in another state."}, "notes": ["The hull is built from a list of measured and predicted phases of these elements, in the same method. Most of those were relaxed by a learned potential and then loosely by DFT, which in a few left the potential's cell as it was.", "The formation energy leaves out zero-point energy, which matters with so much hydrogen.", "The cohesive energy is relative to free atoms, and not to free molecules.", "An organic compound can lie far above the hull and still keep, since its bonds change only over high barriers.", "The groups are judged by their atoms' distances, and leave out bonds to metals.", "A label such as C1 counts that element's sites, in the structure's order.", "The formation energy is relative to graphite, H₂ molecules, O₂ molecules and orthorhombic S₈.", "Our list of phases has no other structure of this formula, so none was compared.", "In a crystal of molecules, the gap in r²SCAN+rVV10 was typically 35 to 45% narrower than by G₀W₀ in our tests."], "structure": {"cell": {"a": 7.264, "b": 7.734, "c": 12.103, "alpha": 97.98, "beta": 92.53, "gamma": 116.44}, "sites": [["C", "2i", 0.155, 0.048, 0.3537], ["C", "2i", 0.1562, 0.2115, 0.3167], ["C", "2i", 0.1765, 0.9093, 0.2778], ["C", "2i", 0.1818, 0.2365, 0.2063], ["C", "2i", 0.2034, 0.929, 0.165], ["C", "2i", 0.2091, 0.0989, 0.1301], ["C", "2i", 0.2211, 0.7745, 0.0929], ["C", "2i", 0.2579, 0.7581, 0.9843], ["C", "2i", 0.2704, 0.5829, 0.931], ["C", "2i", 0.267, 0.6835, 0.7381], ["C", "2i", 0.2756, 0.7308, 0.5323], ["C", "2i", 0.2843, 0.5575, 0.8098], ["C", "2i", 0.2839, 0.632, 0.6282], ["C", "2i", 0.3166, 0.4078, 0.7512], ["C", "2i", 0.3497, 0.2498, 0.7915], ["H", "2i", 0.135, 0.0294, 0.4402], ["H", "2i", 0.1365, 0.3208, 0.3745], ["H", "2i", 0.1705, 0.7783, 0.304], ["H", "2i", 0.1484, 0.6344, 0.4666], ["H", "2i", 0.183, 0.3632, 0.1769], ["H", "2i", 0.2, 0.6502, 0.1328], ["H", "2i", 0.2064, 0.1389, 0.8147], ["H", "2i", 0.2443, 0.2465, 0.0095], ["H", "2i", 0.2415, 0.8091, 0.7665], ["H", "2i", 0.252, 0.8583, 0.5626], ["H", "2i", 0.2799, 0.8728, 0.9372], ["H", "2i", 0.4046, 0.177, 0.7268], ["H", "2i", 0.4194, 0.7813, 0.4934], ["H", "2i", 0.4632, 0.3107, 0.8662], ["O", "2i", 0.2406, 0.1224, 0.0243], ["O", "2i", 0.269, 0.4594, 0.9873], ["S", "2i", 0.323, 0.4251, 0.6119]], "relaxed_in": "r²SCAN+rVV10", "before_relaxation": {"source": "a measured one from the Crystallography Open Database", "space_group": "P-1", "cell": {"a": 7.61, "b": 7.79, "c": 12.311, "alpha": 98.53, "beta": 91.94, "gamma": 115.55}, "sites": [["C", "2i", 0.155, 0.0443, 0.3508], ["C", "2i", 0.1604, 0.2071, 0.3156], ["C", "2i", 0.1744, 0.905, 0.2756], ["C", "2i", 0.1874, 0.2315, 0.208], ["C", "2i", 0.2029, 0.9244, 0.1654], ["C", "2i", 0.2112, 0.0931, 0.1325], ["C", "2i", 0.2208, 0.7689, 0.0924], ["C", "2i", 0.2588, 0.7545, 0.9878], ["C", "2i", 0.2702, 0.5791, 0.9311], ["C", "2i", 0.2696, 0.6858, 0.7428], ["C", "2i", 0.2818, 0.739, 0.5414], ["C", "2i", 0.285, 0.5578, 0.8115], ["C", "2i", 0.2869, 0.6371, 0.6353], ["C", "2i", 0.3159, 0.4112, 0.7514], ["C", "2i", 0.3438, 0.2484, 0.7875], ["H", "2i", 0.1386, 0.029, 0.4238], ["H", "2i", 0.1457, 0.3011, 0.3653], ["H", "2i", 0.1683, 0.7945, 0.2989], ["H", "2i", 0.1747, 0.6536, 0.4868], ["H", "2i", 0.1898, 0.3412, 0.1854], ["H", "2i", 0.2026, 0.6622, 0.1243], ["H", "2i", 0.2219, 0.1565, 0.8068], ["H", "2i", 0.245, 0.2189, 0.0182], ["H", "2i", 0.2494, 0.793, 0.7702], ["H", "2i", 0.2649, 0.8522, 0.5688], ["H", "2i", 0.2784, 0.8552, 0.95], ["H", "2i", 0.3866, 0.186, 0.7283], ["H", "2i", 0.4027, 0.7761, 0.5087], ["H", "2i", 0.4406, 0.2984, 0.8506], ["O", "2i", 0.2429, 0.116, 0.0274], ["O", "2i", 0.2669, 0.4553, 0.9836], ["S", "2i", 0.3237, 0.4319, 0.6151]]}}, "values": {"formation_energy_eV_per_atom": -0.128, "energy_above_hull_meV_per_atom": 173, "cohesive_energy_eV_per_atom": 5.04, "band_gap_eV": 2.06, "gap_is_direct": false, "least_direct_gap_eV": 2.09, "density_g_per_cm3": 1.43, "volume_Å3_per_atom": 9.35, "magnetic_order": "none", "covalent_groups_of_non_metals_per_formula_unit": {"C15H14O2S": 1}, "dimensions_of_bonding": 0, "is_polar": false, "nearest_neighbours_Å": {"H–O": 0.99, "C–H": 1.08, "C–O": 1.24, "C–C": 1.35, "C–S": 1.71}, "neighbours": {"C1, C2, C3, C4, C7, C8 and C10": "1 H at 1.08 to 1.09 Å and 2 C at 1.35 to 1.46 Å (C–C–C 114 to 131°)", "C5 and C12": "3 C at 1.39 to 1.47 Å", "C6 and C9": "1 O at 1.24 to 1.33 Å and 2 C at 1.40 to 1.47 Å", "C11 and C15": "3 H at 1.09 to 1.10 Å and 1 C at 1.49 Å", "C13 and C14": "2 C at 1.36 to 1.49 Å (128 to 130° apart) and 1 S at 1.71 to 1.73 Å", "H1, H2, H3, H4, H5, H6, H7, H9, H10, H11, H12, H13 and H14": "1 C at 1.08 to 1.10 Å", "H8": "1 O at 0.99 Å, facing 1 O at 1.64 Å (O–H···O 176°)", "O1": "1 H at 0.99 Å and 1 C at 1.33 Å", "O2": "1 C at 1.24 Å", "S": "2 C at 1.71 and 1.73 Å (94° apart)"}, "lowest_mixture_of_other_formulas": [{"formula": "CH4", "space_group": "I-43m", "share_of_atoms": 0.391, "formation_energy_eV_per_atom": -0.258, "structure_is_from": "the Materials Project"}, {"formula": "C", "share_of_atoms": 0.391}, {"formula": "H2O", "space_group": "R-3", "share_of_atoms": 0.188, "formation_energy_eV_per_atom": -1.067, "structure_is_from": "the Materials Project"}, {"formula": "S", "share_of_atoms": 0.031}], "energy_above_that_mixture_meV_per_atom": 173}, "measured": ["Measured at an unlisted temperature: a = 7.610 Å, b = 7.790 Å, c = 12.311 Å, α = 98.53°, β = 91.94° and γ = 115.55° (Asiri et al., Acta Crystallographica E, 2010; COD 2227177). The relaxed volume is 7.5% smaller. In the measured cell, the relaxed fractional coordinates put every atom but H within 0.12 Å of its measured place, and every H within 0.29 Å. A measured place of H is often rough, above all where it was found with X-rays, which hardly see H and put it too near the atom that it is bonded to."], "notes_on_the_results": {"notes": ["DFT reaches this structure both by itself and after a learned potential has taken the relaxation's first steps. No distortion of lower symmetry was looked for, except any that an order of spins or orbitals brings, so the crystal may be unstable against one.", "Its volume ends 8% smaller than in the measured structure from which it began. The calculation leaves out thermal and zero-point expansion.", "The strongest bonds, judged by their lengths, form separate C₁₅H₁₄O₂S groups, and the shortest contact between those is H–O at 1.64 Å. Between atoms other than H it is O–O at 2.62 Å.", "No moments survive from a start with parallel spins.", "The band gap is indirect, from a point near k = (0.4, −0.2, 0.33) to the zone-boundary point k = (0, 0, 0.5). The least direct gap lies at a point near k = (−0.38, 0.34, 0.41). Here k is in the reciprocal axes of the conventional cell."]}, "run_times": {"relaxation_and_ground_state": ["The learned potential PET-MAD, first guess at the structure, which DFT may not use (64 atoms): 50 s on 4 vCPUs (AMD EPYC).", "r²SCAN+rVV10 single point, 2 runs (64 atoms, 18 k-points, spin-polarised): 10 to 15 s each on 16 vCPUs (AMD EPYC).", "r²SCAN+rVV10 relaxation, 4 runs (64 atoms): from 11 s (18 k-points, 2 steps) to 40 s (18 k-points, 14 steps) on 16 vCPUs (AMD EPYC), summing to 1.8 min.", "r²SCAN+rVV10 single point with band energies, 3 runs (64 atoms, 18 k-points): from 12 s (bands at 15 k-points) to 22 s (bands at 67 k-points) on 16 vCPUs (AMD EPYC), summing to 55 s.", "Together these used 54 vCPU-minutes."]}}